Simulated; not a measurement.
{"formula": "Ca2Zn2Ga", "space_group": "C2/c", "property": "Bader charges", "method": {"name": "r²SCAN, with Bader's analysis of the density", "program": "our DFT code", "known_error": "In our tests on over 100 crystals, our DFT code's and VASP's mean charges of an element differed by 0.01 e in the median, and by about 0.3 e at most, in perchlorates, where our DFT code's match a calculation with all the electrons."}, "notes": ["A Bader charge is not an oxidation state: in a salt it's usually smaller, and in an alloy it also counts how the atoms share the space.", "Our own script averages the atoms' charges, and gives any maximum of the density on a bond between two like atoms of a non-metal or metalloid to those atoms.", "Electrons between the atoms, as in an electride, count as an atom's unless the density has a maximum there."], "structure": {"cell": {"a": 9.676, "b": 5.836, "c": 8.059, "beta": 102.11}, "sites": [["Ca", "8f", 0.1493, 0.1339, 0.15], ["Zn", "8f", 0.1362, 0.3627, 0.5013], ["Ga", "4e", 0, 0.628, 0.25]], "relaxed_in": "r²SCAN", "starting_structure": "a calculated one from the Alexandria database"}, "values": {"mean_charges_e": {"Ca": 1.32, "Zn": -0.83, "Ga": -0.98}, "mean_basin_volumes_Å3": {"Ca": 15.4, "Zn": 25.5, "Ga": 29.5}}, "ground_state": {"method": "r²SCAN", "program": "our DFT code", "energy_above_hull_meV_per_atom": 29, "magnetic_order": "none"}, "notes_on_the_results": {"notes": ["The remaining notes are on the crystal's structure and ground state.", "Another structure of this formula, one from Alexandria in space group C2/m, lies 6 meV per atom below the crystal."]}, "run_times": {"this_property": ["Our DFT code, r²SCAN single point with Bader charges (10 atoms, 405 k-points): 14 s on 16 vCPUs (AMD EPYC)."]}}